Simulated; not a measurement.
{"formula": "Hf6RuZn", "space_group": "I4/mmm", "property": "electric field gradients and quadrupole couplings", "method": {"name": "r²SCAN", "program": "dft", "known_error": "In our tests on 74 crystals, 83 quadrupole couplings of various elements lay typically 10% from the measured ones, and within 25% four times in five, though small ones can be far off."}, "notes": ["The gradients are for atoms at rest. Vzz is the tensor's principal value of largest size. A coupling is the size of eQVzz/h, for the isotope's tabulated quadrupole moment Q (Stone, IAEA, INDC(NDS)-0833, 2021). A site's number counts its element's sites in the structure's order.", "Spin–orbit coupling is left out, which can move the gradients at and beside Hf. In our tests it moved some heavy elements' by next to nothing, and Bi's in Bi₂Se₃ by over half."], "caution": "Some of these results are doubtful; see the notes after them.", "structure": {"cell": {"a": 4.558, "c": 15.192}, "sites": [["Hf", "4e", 0, 0, 0.2507], ["Hf", "8g", 0, 0.5, 0.1105], ["Ru", "2a", 0, 0, 0], ["Zn", "2b", 0, 0, 0.5]], "relaxed_in": "r²SCAN", "starting_structure": "a calculated one from the Alexandria database"}, "values": {"sites": {"Hf1": {"Vzz_1e21_V_per_m2": 5.35, "asymmetry": 0.0, "isotope": "177Hf", "quadrupole_coupling_size_MHz": 436, "highest_NQR_line_MHz": 93.3}, "Hf2": {"Vzz_1e21_V_per_m2": -5.83, "asymmetry": 0.16, "isotope": "177Hf", "quadrupole_coupling_size_MHz": 475, "highest_NQR_line_MHz": 102}, "Ru": {"Vzz_1e21_V_per_m2": -1.86, "asymmetry": 0.0, "isotope": "101Ru", "quadrupole_coupling_size_MHz": 20.6, "highest_NQR_line_MHz": 6.19}, "Zn": {"Vzz_1e21_V_per_m2": -2.96, "asymmetry": 0.0, "Vzz_axis": "along c", "isotope": "67Zn", "quadrupole_coupling_size_MHz": 8.73, "highest_NQR_line_MHz": 2.62}}}, "ground_state": {"method": "r²SCAN", "program": "dft", "energy_above_hull_meV_per_atom": 72, "magnetic_order": "none"}, "notes_on_the_results": {"notes": ["At Hf1, Hf2 and Ru, a coarser mesh of k-points may change the gradient by up to a quarter, or by 0.04 × 10²¹ V/m² where it is small."]}, "run_times": {"this_property": ["r²SCAN single point with electric field gradients (8 atoms, 2,700 k-points): 3.3 min on 16 vCPUs (Intel Xeon).", "r²SCAN single point with electric field gradients (8 atoms, 1,200 k-points): 61 s on 4 vCPUs (Intel Xeon).", "Together these used 57 vCPU-minutes."]}}